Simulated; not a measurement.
{"formula": "In2PoSe2", "space_group": "I4_1md", "property": "effective masses", "method": {"name": "r²SCAN+rVV10 without spin–orbit coupling or phonons, as the bare bands' conductivity masses, averaged over each edge's carriers at 300 K", "program": "The DFT code and BoltzTraP2 26.3.1", "known_error": "Without spin–orbit coupling, masses in compounds of Tl, Pb, Bi, Po or At can be far off, and in our tests on two lead chalcogenides were about four times the measured ones or more."}, "notes": ["A carrier's mass is the harmonic mean over directions.", "The distance to the next band is the least at one k-point, among the states within 0.1 eV of the edge.", "Spin–orbit coupling on its heavy atoms can change the masses markedly.", "Spin–orbit coupling splits a degenerate valence top, and can make the holes' density-of-states mass lighter.", "The remaining notes are on the crystal's structure and ground state.", "Nearly all the compounds of Po from which the hull is built are copies of like elements' compounds, so a missing competing phase is likelier than usual.", "Without spin–orbit coupling, the gap in r²SCAN+rVV10 of a compound of Pb, Bi or Po can be far wider than the real one, as it is in PbTe and Bi₂Te₃.", "With spin–orbit coupling a gap in r²SCAN+rVV10 is usually too narrow, so it needn't be nearer the real one than the gap without."], "structure": {"cell": {"a": 7.775, "c": 11.278}, "sites": [["In", "8b", 0, 0.2285, 0], ["Po", "4a", 0, 0, 0.5835], ["Se", "8b", 0, 0.2477, 0.2299]], "relaxed_in": "r²SCAN+rVV10", "starting_structure": "a guess, made by putting other elements into another crystal's structure, with its cell estimated from like compounds, by learned potentials and a fit to DFT's volumes"}, "values": {"electron_mass_mₑ": 0.18, "electron_masses_by_direction_mₑ": {"in the ab plane": 0.17, "along c": 0.18}, "electron_density_of_states_mass_mₑ": 0.17, "effective_density_of_conduction_states_at_300_K_per_cm3": 1.7e+18, "conduction_bottom_at": "Γ", "distance_to_the_next_conduction_band_eV": 0.6, "hole_mass_mₑ": 2.0, "hole_masses_by_direction_mₑ": {"in the ab plane": 2.2, "along c": 1.7}, "hole_density_of_states_mass_mₑ": 2.8, "effective_density_of_valence_states_at_300_K_per_cm3": 1.2e+20, "valence_top_at": "Γ", "distance_to_the_next_valence_band_eV": 0.0}, "ground_state": {"method": "r²SCAN+rVV10", "program": "dft", "energy_above_hull_meV_per_atom": 1, "magnetic_order": "none"}, "notes_on_the_results": {"notes": ["Two bands meet at the valence top, to within 5 meV."]}, "run_times": {"this_property": ["r²SCAN+rVV10 single point with band energies (10 atoms, 3×3×3 k-mesh, bands at 27 k-points): 62 s on 4 vCPUs (Intel Xeon).", "r²SCAN+rVV10 single point with band energies, 5 runs (10 atoms, 3×3×3 k-mesh): from 22 s (bands at 58 k-points) to 2.1 min (bands at 320 k-points) on 16 vCPUs (Intel Xeon), summing to 5.9 min.", "BoltzTraP2, band interpolation and Boltzmann transport (10 atoms, 3 bands, 289 irreducible k-points): 6 s on 4 vCPUs (AMD EPYC).", "Together these used 98 vCPU-minutes."]}}